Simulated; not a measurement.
{"formula": "Pd5Pt2Cu", "space_group": "I4/mmm", "property": "orbital make-up of the electronic states", "method": {"name": "r²SCAN, with Löwdin's projections of the states", "program": "our DFT code", "known_error": "In our tests on 61 crystals, our DFT code and VASP agreed within 0.05 eV on a centre and 1 point on a share nine times in ten, but another choice of orbitals often changes a share by 10 to 60% of itself, and typically moves a centre by 0.1 eV, or by 0.3 for an early metal's d and 0.7 for a metal's p."}, "notes": ["Our DFT code projects the states on free atoms' orbitals, made orthogonal by Löwdin's method, and our own script averages over energy, so counts and shares are approximate.", "A shell's centre is the mean energy of the middle 80% of its filled states, over all its element's atoms, and its marks are the means around their 10% and 90% points. Its count includes its share of the bonds, so a formally empty shell has one too.", "Energies are from the Fermi level, and states are counted down to −12 eV. A shell may have gaps between its marks, so its centre is a mean and needn't be a level. Weight in a distant band can pull a mark far out, and the centre too.", "Densities of states are of both spins, and are converged to about 5%, except beside narrow peaks and in dips. Those at the Fermi level are averaged over about 0.1 eV, so beside a steep edge they take in its tail.", "The rest of the states lies in shells that aren't named, such as most elements' outer s, or in no orbital, as between the atoms. Most metals' empty p shells aren't projected on, so their neighbours' counts and shares take in part of that weight.", "These states are calculated without spin–orbit coupling, which would split Pt 5d."], "caution": "The crystal's structure or ground state is in some doubt; see the notes after the results.", "values": {"filled_shells": {"Pd 4d": {"electrons_per_atom": 9.3, "centre_eV": -2.67, "lower_mark_eV": -4.9, "upper_mark_eV": -0.5}, "Pt 5d": {"electrons_per_atom": 9.0, "centre_eV": -3.03, "lower_mark_eV": -5.4, "upper_mark_eV": -0.5}, "Cu 3d": {"electrons_per_atom": 9.8, "centre_eV": -1.97, "lower_mark_eV": -3.6, "upper_mark_eV": -0.7}}, "states_at_the_fermi_level_per_eV_per_atom": 1.55, "mean_states_per_eV_per_atom_in_ranges_from_the_fermi_level": {"−1.5 to 0 eV": 1.76, "−0.3 to 0 eV": 1.83, "0 to 0.3 eV": 1.09, "0 to 1.5 eV": 0.44}, "shares_at_the_fermi_level_percent": {"Pd 4d": 64, "Pt 5d": 27, "Cu 3d": 3, "the rest": 5}, "states_at_the_fermi_level_per_eV_per_atom_of_its_element": {"Pd 4d": 1.6, "Pt 5d": 1.69, "Cu 3d": 0.41}}, "structure": {"cell": {"a": 3.883, "c": 15.497}, "sites": [["Pd", "2a", 0, 0, 0], ["Pd", "8g", 0, 0.5, 0.1211], ["Pt", "4e", 0, 0, 0.2485], ["Cu", "2b", 0, 0, 0.5]], "relaxed_in": "r²SCAN", "starting_structure": "a calculated one from the Alexandria database"}, "ground_state": {"method": "r²SCAN", "program": "our DFT code", "energy_above_hull_meV_per_atom": 27, "magnetic_order": "none"}, "notes_on_the_results": {"notes": ["Within 1.5 eV of the Fermi level the density of states, per eV and atom and averaged over about 0.1 eV, is highest (2.10) at the lower end of that range. Within 1.5 eV of the Fermi level it is lowest (0.21) at +0.95 eV.", "The remaining notes are on the crystal's structure and ground state.", "The crystal lies 27 meV per atom above another structure of this formula, one built by analogy with a form of Li₂Pd₅Cu, in space group Immm."]}, "run_times": {"this_property": ["Our DFT code, r²SCAN single point with density of states (8 atoms, 10×10×10 k-mesh, 17×17×17 k-mesh for the density of states): 23 s on 16 vCPUs (AMD EPYC)."]}}